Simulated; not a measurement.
{"formula": "FrPd2O3", "space_group": "R-3m", "property": "electric field gradients and quadrupole couplings", "method": {"name": "r²SCAN", "program": "dft", "known_error": "In our tests on 74 crystals, 83 quadrupole couplings of various elements lay typically 10% from the measured ones, and within 25% four times in five, though small ones can be far off."}, "notes": ["The gradients are for atoms at rest. Vzz is the tensor's principal value of largest size. A coupling is the size of eQVzz/h, for the isotope's tabulated quadrupole moment Q (Stone, IAEA, INDC(NDS)-0833, 2021). A site's number counts its element's sites in the structure's order.", "We haven't compared a gradient at Fr with measurement, so the known error doesn't cover it.", "The values leave out spin–orbit coupling.", "The remaining notes are on the crystal's structure and ground state.", "Nearly all the compounds of Fr from which the hull is built are copies of like elements' compounds, so a missing competing phase is likelier than usual.", "With spin–orbit coupling a gap in r²SCAN is usually too narrow, so it needn't be nearer the real one than the gap without."], "caution": "Some of these results are doubtful; see the notes after them.", "values": {"sites": {"Fr": {"Vzz_1e21_V_per_m2": -47.8, "asymmetry": 0.0}, "Pd1": {"Vzz_1e21_V_per_m2": null}, "Pd2": {"Vzz_1e21_V_per_m2": null}, "O": {"Vzz_1e21_V_per_m2": -5.11, "asymmetry": 0.89, "Vzz_axis": "at 57° to its shortest bond (to Pd)", "isotope": "17O", "quadrupole_coupling_size_MHz": 3.16, "highest_NQR_line_MHz": 0.852}}}, "structure": {"cell": {"a": 6.242, "c": 20.628}, "sites": [["Fr", "6c", 0, 0, 0.1715], ["Pd", "3a", 0, 0, 0], ["Pd", "9e", 0.5, 0, 0], ["O", "18h", 0.1659, 0.8341, 0.7132]], "relaxed_in": "r²SCAN", "starting_structure": "a guess, made by putting other elements into another crystal's structure, with its cell estimated from like compounds, by learned potentials and a fit to DFT's volumes"}, "ground_state": {"method": "r²SCAN", "program": "dft", "energy_above_hull_meV_per_atom": 0, "magnetic_order": "none"}, "notes_on_the_results": {"notes": ["In 10²¹ V/m², Vzz comes out as −0.82 (asymmetry 0.00) at Pd1 and −16.0 (asymmetry 0.39) at Pd2. That isn't given as a value, since it's what is left of large parts that cancel, on which our codes have disagreed.", "By Löwdin's projections, O's p orbital along the axis of Vzz holds 1.74 electrons, and the two across it 1.61 each on average. These counts move charge from anions to cations, so they compare only between sites with like neighbours, and to about 0.03 electron. In our tests an imbalance of under 0.2 electron followed the gradient poorly.", "Where the asymmetry is near 1, Vzz's sign and axis say little.", "The remaining notes are on the crystal's structure and ground state.", "In our tests on compounds of Rh, Ir, Pd, Pt or Au with oxygen or a halogen, so narrow a gap in r²SCAN was typically 45 to 65% narrower than HSE06's, which may itself be too wide."]}, "run_times": {"this_property": ["r²SCAN single point with electric field gradients (12 atoms, 196 k-points): 33 s on 4 vCPUs (Intel Xeon).", "r²SCAN single point (12 atoms, 196 k-points): 68 s on 4 vCPUs (Intel Xeon).", "Together these used 6.7 vCPU-minutes."]}}